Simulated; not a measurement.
{"formula": "NbCrP", "space_group": "Pnma", "property": "plasma frequency and Fermi velocity", "method": {"name": "r²SCAN", "program": "The DFT code and BoltzTraP2 26.3.1", "known_error": "In our tests on 28 metals, its plasma frequencies missed the measured ones by 13% in the median and were mostly too high, most of all in the magnets Fe and FeSn, at 1.7 and 2.6 times the measured."}, "notes": ["BoltzTraP2 interpolated the bands from 1456 irreducible k-points. The sums over the Fermi surface are at 300 K, without spin–orbit coupling. The plasma frequency is Drude's, unscreened. All electrons are taken to have one mean free path λ, which isn't calculated. Correlations that make electrons heavier are left out.", "These are the figures of the magnetic order that is given, and can change much with that order.", "The remaining notes are on the crystal's structure and ground state.", "r²SCAN can give a metal moments that are too large, or that the real one lacks, and can choose the wrong order."], "caution": "Some of these results are doubtful; see the notes after them.", "values": {"plasma_frequency_eV": 2.11, "rms_fermi_velocity_1e5_m_per_s": 2.54, "resistivity_times_mean_free_path_1e-16_ohm_m2": 30.6, "lowest_plasma_frequency_eV": 2.08, "highest_plasma_frequency_eV": 2.14, "resistivity_times_mean_free_path_along_best_axis_1e-16_ohm_m2": 30.4, "resistivity_times_mean_free_path_along_worst_axis_1e-16_ohm_m2": 30.8, "spin_polarisation_of_current_percent": -37}, "structure": {"cell": {"a": 6.272, "b": 3.529, "c": 7.395}, "sites": [["Nb", "4c", 0.0303, 0.25, 0.1733], ["Cr", "4c", 0.1429, 0.25, 0.5619], ["P", "4c", 0.2692, 0.25, 0.8703]], "relaxed_in": "r²SCAN", "starting_structure": "a calculated one from the Materials Project"}, "ground_state": {"method": "r²SCAN", "program": "dft", "energy_above_hull_meV_per_atom": 0, "magnetic_order": "ferromagnetic"}, "notes_on_the_results": {"notes": ["The plasma frequency is 2.14 eV along a, 2.12 along c and 2.08 along b, with a root mean square of 2.11.", "The resistivity times λ is 30.4 × 10⁻¹⁶ Ω m² along b, 30.7 along c and 30.8 along a, with a harmonic mean of 30.6.", "The mean plasma frequency is 1.18 eV for the majority spin and 1.75 eV for the minority spin, which add in squares. In these sums the two spins have 0.17 and 0.19 states per eV and atom, with root-mean-square velocities of 2.06 and 2.91 × 10⁵ m/s. With one relaxation time, the current's spin polarisation is 37%, in favour of the minority spin.", "A check of the slopes at some points suggests that the interpolation makes the plasma frequency about 6% too low."]}, "run_times": {"this_property": ["r²SCAN single point with band energies, 9 runs (12 atoms, 540 k-points, spin-polarised): from 24 s (bands at 96 k-points) to 84 s (bands at 320 k-points) on 16 vCPUs, summing to 7.1 min.", "BoltzTraP2, band interpolation and Boltzmann transport, 4 runs (12 atoms, 13 bands): from 5 s (96 irreducible k-points) to 15 s (1,456 irreducible k-points) on 4 vCPUs (AMD EPYC), summing to 31 s.", "Together these used 1.9 vCPU-hours."]}}